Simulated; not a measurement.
{"formula": "ZrNi2Rh", "space_group": "P4/mmm", "property": "electron–phonon coupling and superconductivity", "method": {"name": "An attempt at harmonic phonons and their coupling to the electrons by linear response in r²SCAN, without spin–orbit coupling, and then at the isotropic Eliashberg equations, with an assumed μ* of 0.13, the conventional value (arXiv:cond-mat/9604124), which we take at the phonons' root mean square energy", "program": "dft", "known_error": "In our tests on 39 superconductors it gave 0.3 to 5.5 times the measured transition temperature, and typically 1.3 times, on 20 its λ was typically 1.5 times the value inferred from experiment, and a few metals that hardly superconduct, or don't, got transitions of up to 12 K."}, "caution": "Some of these results are doubtful; see the notes after them.", "values": {"electron_phonon_coupling_lambda": null, "superconducting_temperature_K": null}, "structure": {"cell": {"a": 3.771, "c": 3.851}, "sites": [["Zr", "1a", 0, 0, 0], ["Ni", "2e", 0, 0.5, 0.5], ["Rh", "1c", 0.5, 0.5, 0]], "relaxed_in": "r²SCAN", "starting_structure": "a calculated one from the Alexandria database"}, "ground_state": {"method": "r²SCAN", "program": "dft", "energy_above_hull_meV_per_atom": 0, "magnetic_order": "ferromagnetic"}, "notes_on_the_results": {"notes": ["No value is given. The ground state has moments, which a run in PBEsol didn't keep, and this calculation is of the crystal without them.", "The run's numbers follow all the same. They may be far off.", "The DFT code relaxed the crystal again in r²SCAN, where its volume is 0.4% smaller. Linear response gave its harmonic phonons and their coupling to the electrons, on a mesh that stands for a supercell 11 Å wide. The electrons' smearing of 0.4 eV, with which the phonons were calculated, can hide a weak charge-density wave. For the sums over the Fermi surface, the phonons and their coupling were interpolated onto a much denser mesh.", "Coupling: λ = 0.25, with 1.16 states per eV per atom at r²SCAN's Fermi level. The density of states is averaged over much less than 0.1 eV, and a mean over that range differs from it. The phonons that couple have a logarithmic mean of 18.7 meV and a root mean square of 20.5 meV, so λ⟨ω²⟩ = 105 meV². That product goes inversely as the mass of the atoms that move, so it weighs light atoms most, and compares the strength of scattering only between crystals of like masses. The highest phonon is 31.3 meV.", "Phonons under 20.0 meV give half of λ. By wavevector, the 39% of the zone that couples most strongly gives half. The three lowest of the 12 branches give 39%. By the atoms that move, Zr gives 0.06, Ni gives 0.12 and Rh gives 0.07.", "Transition: the isotropic Eliashberg equations give none down to 0.1 K with an assumed repulsion of μ* = 0.13, or even 0.10.", "The coupling makes the electrons 1 + λ = 1.25 times as heavy, and with that their heat capacity over the temperature is γ = 13.66 mJ/(mol K²) per formula unit. The bands alone give a plasma energy of E = 4.0 eV and a Fermi speed of v = 0.27 × 10⁶ m/s, in the mean over directions. With no isotropic transition, no gap, penetration depth or coherence length is given.", "With an eighth of the points on the mesh for the Fermi surface, λ comes out 1% higher. The full mesh's density of states is within 3% of the converged one. The phonons' own mesh wasn't refined. The phonons were calculated directly at none of the wavevectors that would double the primitive cell, so an instability there could be missed.", "The Fermi level lies on a narrow peak, where the density of states is 32% above its mean over about 0.2 eV either way. The smeared phonons don't feel that peak, and scattering would wash it out, so λ may be too high.", "The remaining notes are on the crystal's structure and ground state.", "DFT often gives a metal weak moments that the real one lacks, so this one's may not be real."]}, "run_times": {"this_property": ["r²SCAN single point (4 atoms, 150 k-points): 4 s on 4 vCPUs (Intel Xeon).", "r²SCAN relaxation (4 atoms, 686 k-points, 6 steps): 12 s on 4 vCPUs (Intel Xeon).", "r²SCAN relaxation (4 atoms, 3,920 k-points, 4 steps): 13 s on 16 vCPUs (Intel Xeon).", "r²SCAN DFPT electron–phonon coupling with its ground state, Boltzmann resistivity and Eliashberg equations (4 atoms, 9×9×9 k-mesh, 3×3×3 q-mesh, 22×22×22 fine k- and q-mesh): 20 min on 16 vCPUs (Intel Xeon).", "Together these used 5.5 vCPU-hours."]}}